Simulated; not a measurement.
{"capacitor": "A film of polar (Pca2₁) Hf₀.₅Zr₀.₅O₂ (001), 8 cation planes thick, at the polar bulk's lattice, between Si-ended CoSi₂(001) electrodes, with 1/2 N added for each outermost cation at the top face", "model": "It's a periodic stack at 0 K, which starts as one domain with abrupt, coherent interfaces, though the search may move their outermost anions. One slab of the electrode joins the film's top to the next image's bottom, which shorts the capacitor. The cell's area is 26.4 Å², each plane has 2 of the film's cations, and the electrodes are strained onto it. The alloy is one ordered arrangement, with the same composition in every layer, so its gap can differ from a random alloy's. Unless a change is named, the film starts stoichiometric, with each face ending in half of a plane of O, one for each outermost cation. Polarisation is counted from the cubic fluorite's, with every O kept between its two planes of cations.", "method": "Plane-wave PAW DFT in VASP 6.6.1 at 520 eV, with 6 irreducible k-points, Gaussian smearing of 0.15 eV and no spin. For each face the learned potential PET-MAD proposed structures, from a basin-hopping search of the registry and the outermost atoms' places, at one orientation of the electrode. Where it found several low ones, they were ranked by three DFT steps each, in a film of 6 cation planes whose middle was held as in the bulk. The whole stack's atoms and its third cell vector were then relaxed in r²SCAN+rVV10, with PET-MAD proposing the steps. Every other method is a single point on that structure. A barrier is the distance from the Fermi level to the film's band edge, extrapolated to its outermost cations along the straight line of the electrostatic potential at its middle's atoms, whose slope is the field. In a polar (001) fluorite that line is fitted with a tail from each face, which falls to 31% a plane, so its field is the one that the middle would have without the faces' distortions. r²SCAN+rVV10's edges are those of a crystal that repeats the film's middle, on a Γ-centred mesh and without spin–orbit coupling. Each other method's edges are those, moved by its difference from r²SCAN+rVV10 in the bulk. r²SCAN+rVV10, PBEsol, LDA and RPBE, whose gaps are too small, are each self-consistent in the whole stack, as is TASK, whose gap is wider. The values with HSE06's edges keep r²SCAN+rVV10's potential and Fermi level in the stack. The polarisation is the Berry phase of the crystal that repeats the middle, and the displacement field adds the electrons' response to the film's field, by PBEsol's optical permittivity. A layer's offset is null where it lacks a fifth or more of the bulk's anions. A contact is a pair within 1.2 times the sum of its covalent radii, and isn't a bond where anions lie between two metals.", "known_errors": "These ideal interfaces miss our marks against measured ones, which are rough, oxidised and full of defects. Our 52 barriers with HSE06's edges are a mean of 0.6 eV (28%) off, counting three that we couldn't calculate as wholly wrong, and their changes between electrodes 0.47 eV (94%), with 71% of signs right. In GaN the Fermi level always came out too near the valence band, by up to 1.2 eV. In our own tests, HSE06 in the whole stack differed from its edges alone by a mean of 0.15 eV, and by up to 0.7 (25%). An electrode twice as thick moved two stacks' barriers by up to 0.07 eV (3%), and Quantum ESPRESSO matched VASP's PBEsol barriers to a mean of 0.01 eV (under 1%). The barriers' changes on switching also miss our mark. Eight are a mean of 0.7 eV (130%) from measured ones, which is worse than guessing no change. SrRuO₃'s screening length on BaTiO₃ is 2.1 and 3.4 times two measured ones. An electrode twice as thick moved two stacks' changes by 0.05 eV (14 and 10%). The four built-in voltages that we checked against measurements were a mean of 1.3 V (about 190%) off, and two had the wrong sign. These energies have no measured values to be checked against. Faces of nearly the same energy can have very different barriers, and the search can miss a lower one. Between HfO₂, Hf₀.₅Zr₀.₅O₂ and ZrO₂ on one electrode, beyond the usual shift between those films, 30% of the barriers differed by over 0.25 eV (14% of their mean), and the worst by 2.5 eV, which can reverse the change on switching. So such a difference may come from the face that was found, and not from the film or electrode.", "numerical_checks": {"polarised_upwards": "The relaxation took 5 DFT points, and left a largest force of 0.020 eV/Å. With the faces' tails fitted, r²SCAN+rVV10's voltage across the film, as the top's barrier less the bottom's, is -0.47 V, where a plain line gives -0.50. A single point with spin ended with no moment over 0.05 µB. A finer k-mesh moves PBEsol's barriers by up to 0.045 eV (1.1% of its gap), and the voltage across the film from -0.399 to -0.417 V (by 5%).", "polarised_downwards": "The relaxation took 5 DFT points, and left a largest force of 0.013 eV/Å. With the faces' tails fitted, r²SCAN+rVV10's voltage across the film, as the top's barrier less the bottom's, is -0.33 V, where a plain line gives -0.24. A single point with spin ended with no moment over 0.05 µB. A finer k-mesh moves PBEsol's barriers by up to 0.005 eV (0.1% of its gap), and the voltage across the film from -0.277 to -0.272 V (by 2%)."}, "doubts": ["The electrode is strained by up to 5.1%."], "the_film's_bulk": {"lattice": "stress-free", "atoms_in_its_cell": 12, "that_cell's_r²SCAN+rVV10_edges_A": [5.245, 5.035, 5.057], "angles_deg": [90.0, 90.0, 90.0], "gaps_eV": {"r²SCAN+rVV10": 4.59, "PBEsol": 4.03, "LDA": 3.97, "RPBE": 4.14, "TASK": 5.33, "HSE06": 5.75}, "the_polar_phase's_r²SCAN+rVV10_polarisation_across_the_film_uC_per_cm2": 54.7, "its_PBEsol_optical_permittivity": 5.22}, "the_electrodes": {"crystal": "fluorite-type CoSi₂", "face": "Si-ended CoSi₂(001)", "r²SCAN+rVV10_bulk_a_b_c_A": [5.307, 5.307, 5.307], "principal_strains_to_fit_the_film_percent": [-1.2, -5.1], "atomic_planes": 7, "atoms_in_its_first_plane": {"Si": 4}}, "on_switching": {"about": "Each polarity has its own lowest interfaces, so these include any change in their bonding or registry, which a real electrode may not follow. The effective screening length is ε₀ times the barrier's change over the displacement field's, and is negative where that bonding outweighs the imperfect screening.", "the_bottom_electrode": {"electron_barrier_with_the_polarisation_pointing_away_less_towards_it_eV": {"r²SCAN+rVV10": -0.07, "PBEsol": -0.08, "LDA": -0.09, "RPBE": -0.07, "TASK": -0.11, "the_methods_agree_in_sign": "yes", "PBEsol_on_a_finer_k-mesh": -0.11}, "r²SCAN+rVV10_effective_screening_length_A": -0.006}, "the_top_electrode": {"electron_barrier_with_the_polarisation_pointing_away_less_towards_it_eV": {"r²SCAN+rVV10": 0.21, "PBEsol": 0.2, "LDA": 0.21, "RPBE": 0.19, "TASK": 0.14, "the_methods_agree_in_sign": "yes", "PBEsol_on_a_finer_k-mesh": 0.25}, "r²SCAN+rVV10_effective_screening_length_A": 0.017}, "built-in_voltage_as_the_top's_electron_barrier_less_the_bottom's_interpolated_to_no_displacement_field_V": {"r²SCAN+rVV10": -0.41, "PBEsol": -0.34, "LDA": -0.35, "RPBE": -0.37, "TASK": -0.47, "the_methods_agree_in_sign": "yes"}, "mean_of_the_two_electron_barriers_upwards_less_downwards_eV": {"r²SCAN+rVV10": -0.14, "PBEsol": -0.14, "LDA": -0.15, "RPBE": -0.13, "TASK": -0.13, "the_methods_agree_in_sign": "yes"}, "energy_polarised_upwards_less_downwards_J_per_m2": {"r²SCAN+rVV10": 0.53, "PBEsol": 0.57, "LDA": 0.59, "RPBE": 0.44, "the_methods_agree_in_sign": "yes", "PBEsol_on_a_finer_k-mesh": 0.58}, "r²SCAN+rVV10_voltage_on_the_top_electrode_that_would_make_both_equally_stable_to_first_order_V": -0.48}, "what_the_change_does": {"about": "These are against the same capacitor with no change. The changed face was searched afresh, so they include any change in its reconstruction or registry, which can outweigh a small change's own effect. The N comes from N₂ at 0 K, with no zero-point energy or correction of the molecule's binding.", "without_the_change": "It stays polar, with 101% of the bulk's polarisation across its middle.", "polarised_upwards": {"outcome": "It stays polar, with 92% of the bulk's polarisation across its middle.", "shift_of_the_top's_electron_barrier_eV": {"r²SCAN+rVV10": -0.52, "PBEsol": -0.47, "LDA": -0.48, "RPBE": -0.48, "TASK": -0.58, "the_methods_agree_in_sign": "yes"}, "energy_of_the_change_eV_for_each_atom_added": {"r²SCAN+rVV10": -0.93, "PBEsol": -0.7, "LDA": -1.04, "RPBE": -0.31, "the_methods_agree_in_sign": "yes", "PBEsol_on_a_finer_k-mesh": -0.69}}, "polarised_downwards": {"outcome": "It stays polar, with 106% of the bulk's polarisation across its middle.", "shift_of_the_top's_electron_barrier_eV": {"r²SCAN+rVV10": -0.36, "PBEsol": -0.29, "LDA": -0.27, "RPBE": -0.31, "TASK": -0.44, "the_methods_agree_in_sign": "yes"}, "energy_of_the_change_eV_for_each_atom_added": {"r²SCAN+rVV10": -1.8, "PBEsol": -1.65, "LDA": -2.01, "RPBE": -1.04, "the_methods_agree_in_sign": "yes", "PBEsol_on_a_finer_k-mesh": -1.64}}}, "polarised_upwards": {"outcome": "It stays polar, with 92% of the bulk's polarisation across its middle.", "between_the_outermost_cation_planes_A": 17.68, "barriers_at_the_bottom_and_top_eV": {"HSE06's edges on r²SCAN+rVV10's line-up": {"for_electrons": [1.88, 1.41], "for_holes": [3.87, 4.34]}, "r²SCAN+rVV10": {"for_electrons": [1.46, 0.99], "for_holes": [3.13, 3.6]}, "PBEsol": {"for_electrons": [1.21, 0.81], "for_holes": [2.81, 3.21]}, "LDA": {"for_electrons": [1.14, 0.74], "for_holes": [2.83, 3.24]}, "RPBE": {"for_electrons": [1.29, 0.88], "for_holes": [2.85, 3.26]}, "TASK": {"for_electrons": [1.79, 1.3], "for_holes": [3.54, 4.02]}, "PBEsol_on_a_finer_k-mesh": {"for_electrons": [1.19, 0.77], "for_holes": [2.84, 3.26]}}, "upward_field_in_the_film_MV_per_cm": {"r²SCAN+rVV10": -2.7, "PBEsol": -2.3, "LDA": -2.3, "RPBE": -2.4, "TASK": -2.7}, "r²SCAN+rVV10_in_the_middle": {"upward_polarisation_of_its_structure_at_no_field_uC_per_cm2": 50.5, "upward_displacement_field_uC_per_cm2": 49.3, "strain_across_the_film_percent": 0.1}, "r²SCAN+rVV10_cation_planes_from_the_bottom": {"height_A": [0.0, 2.52, 5.06, 7.59, 10.12, 12.65, 15.21, 17.68], "cations'_offset_above_their_layer's_anions_A": [null, 0.27, 0.27, 0.27, 0.27, 0.27, 0.26, null], "that_offset_in_the_bulk_A": [0.29, 0.29, 0.29, 0.29, 0.29, 0.29, 0.29, 0.29], "states_at_the_Fermi_level_per_eV_and_cation": [0.057, 0.0068, 0.00027, 2e-05, 1.5e-05, 0.00015, 0.0016, 0.027], "nearest_phase_of_each_pair_of_neighbouring_layers": ["polar upwards", "polar upwards", "polar upwards", "polar upwards", "polar upwards", "polar upwards", "polar upwards, but distorted"], "cations'_mean_Bader_charge_e": [2.58, 2.67, 2.67, 2.67, 2.67, 2.67, 2.66, 2.53]}, "r²SCAN+rVV10_interfaces": {"bottom": {"outermost_cations_to_the_electrode's_first_plane_A": 2.83, "that_plane's_buckling_A": 0.1, "outermost_non-metals'_heights_beyond_those_cations_A": {"O": [1.2, 1.21]}, "contacts_from_the_film_to_the_electrode": [{"pair": "O–Si", "per_nm2": 7.6, "shortest_and_mean_A": [1.68, 1.68]}, {"pair": "Zr–Si", "per_nm2": 11.4, "shortest_and_mean_A": [3.13, 3.3]}, {"pair": "Hf–Si", "per_nm2": 11.4, "shortest_and_mean_A": [3.2, 3.31]}], "Bader_charge_of_the_electrode's_nearer_half_e_per_nm2": 3.97, "outermost_non-metals'_mean_Bader_charges_e": {"O": -1.5}, "search": "Of 192 structures relaxed on PET-MAD, no other was distinct and low enough to try in DFT."}, "top": {"outermost_cations_to_the_electrode's_first_plane_A": 2.73, "that_plane's_buckling_A": 0.23, "outermost_non-metals'_heights_beyond_those_cations_A": {"N": [0.83], "O": [1.09, 1.13]}, "contacts_from_the_film_to_the_electrode": [{"pair": "O–Si", "per_nm2": 7.6, "shortest_and_mean_A": [1.68, 1.68]}, {"pair": "N–Si", "per_nm2": 3.8, "shortest_and_mean_A": [1.76, 1.76]}, {"pair": "Zr–Si", "per_nm2": 15.1, "shortest_and_mean_A": [2.86, 3.17]}, {"pair": "Hf–Si", "per_nm2": 11.4, "shortest_and_mean_A": [3.27, 3.32]}], "the_film_is_reconstructed_here": "Its atoms under the outermost cations lie up to 0.6 Å from the bulk's sites.", "Bader_charge_of_the_electrode's_nearer_half_e_per_nm2": 7.44, "outermost_non-metals'_mean_Bader_charges_e": {"N": -1.86, "O": -1.48}, "search": "PET-MAD relaxed 192 structures, and DFT tried 4. In J/m² over the chosen one they had 0.00, 0.07, 0.14, 0.27 in r²SCAN+rVV10, roughly, and 0.00, 0.09, 0.10, 0.22 on PET-MAD."}}, "r²SCAN+rVV10_structure": {"formula": "O32Zr8Hf8N1Si16Co6", "cell_A": [[0.002, 5.035, 0.0], [-5.245, 0.0, 0.0], [-2.476, 0.139, 31.422]], "atoms_x_y_z_A": "Si -3.81 3.85 -5.58; Si -1.19 3.84 -5.57; Si -1.18 1.32 -5.54; Si -3.80 1.33 -5.54; Co -5.12 2.62 -4.12; Co -2.50 0.03 -4.12; Si -1.29 3.73 -2.89; Si -3.93 3.96 -2.88; Si -3.64 1.45 -2.78; Si -1.01 1.20 -2.78; O -1.40 3.72 -1.21; O -4.02 3.96 -1.20; Zr -2.78 2.63 -0.02; Hf -0.15 4.94 0.02; O -1.88 0.94 0.69; O -4.51 1.61 0.71; O -3.85 3.99 1.27; O -1.21 3.60 1.27; Zr -2.44 4.98 2.52; Hf -5.06 2.62 2.52; O -3.31 1.65 3.23; O -0.68 0.94 3.26; O -1.38 3.61 3.79; O -4.02 3.99 3.80; Hf -0.15 4.96 5.05; Zr -2.77 2.62 5.06; O -1.91 0.91 5.76; O -4.54 1.62 5.79; O -3.84 3.99 6.33; O -1.19 3.60 6.33; Zr -2.44 4.97 7.59; Hf -5.06 2.63 7.59; O -3.31 1.64 8.30; O -0.68 0.94 8.31; O -1.38 3.60 8.86; O -4.02 3.99 8.87; Hf -0.15 4.96 10.11; Zr -2.78 2.62 10.13; O -1.91 0.90 10.81; O -4.54 1.61 10.87; O -1.19 3.60 11.38; O -3.85 3.99 11.41; Zr -2.45 5.00 12.63; Hf -5.06 2.64 12.67; O -3.28 1.68 13.33; O -0.71 0.96 13.41; O -1.37 3.61 13.90; O -4.00 4.04 13.97; Hf -0.22 4.95 15.19; Zr -2.82 2.69 15.23; O -4.43 1.56 15.77; O -1.65 1.22 16.23; O -1.45 3.77 16.36; O -4.06 3.97 16.60; Hf -0.16 2.39 17.47; Zr -2.61 5.00 17.89; N -3.84 1.52 18.51; O -1.01 3.83 18.77; O -1.23 1.28 18.81; Si -3.85 1.68 20.26; Si -0.79 3.78 20.44; Si -3.54 4.11 20.45; Si -1.14 1.36 20.48; Co -2.34 2.69 21.67; Co -4.99 0.24 21.68; Si -3.65 3.99 23.09; Si -3.66 1.47 23.13; Si -1.03 3.99 23.14; Si -1.04 1.47 23.14; Co -2.36 0.21 24.49; Co -4.96 2.73 24.50"}}, "polarised_downwards": {"outcome": "It stays polar, with 106% of the bulk's polarisation across its middle.", "between_the_outermost_cation_planes_A": 17.69, "barriers_at_the_bottom_and_top_eV": {"HSE06's edges on r²SCAN+rVV10's line-up": {"for_electrons": [1.95, 1.62], "for_holes": [3.78, 4.12]}, "r²SCAN+rVV10": {"for_electrons": [1.53, 1.19], "for_holes": [3.05, 3.38]}, "PBEsol": {"for_electrons": [1.29, 1.01], "for_holes": [2.72, 2.99]}, "LDA": {"for_electrons": [1.23, 0.95], "for_holes": [2.72, 3.01]}, "RPBE": {"for_electrons": [1.37, 1.06], "for_holes": [2.76, 3.06]}, "TASK": {"for_electrons": [1.9, 1.44], "for_holes": [3.41, 3.87]}, "PBEsol_on_a_finer_k-mesh": {"for_electrons": [1.29, 1.02], "for_holes": [2.72, 2.99]}}, "upward_field_in_the_film_MV_per_cm": {"r²SCAN+rVV10": -1.9, "PBEsol": -1.6, "LDA": -1.6, "RPBE": -1.7, "TASK": -2.6}, "r²SCAN+rVV10_in_the_middle": {"upward_polarisation_of_its_structure_at_no_field_uC_per_cm2": -58.2, "upward_displacement_field_uC_per_cm2": -59.1, "strain_across_the_film_percent": -0.1}, "r²SCAN+rVV10_cation_planes_from_the_bottom": {"height_A": [0.0, 2.56, 5.07, 7.6, 10.12, 12.65, 15.18, 17.69], "cations'_offset_above_their_layer's_anions_A": [null, -0.3, -0.31, -0.31, -0.31, -0.31, -0.3, null], "that_offset_in_the_bulk_A": [-0.29, -0.29, -0.29, -0.29, -0.29, -0.29, -0.29, -0.29], "states_at_the_Fermi_level_per_eV_and_cation": [0.19, 0.0062, 0.00055, 4e-05, 1.6e-05, 0.00011, 0.0019, 0.023], "cations'_mean_Bader_charge_e": [2.29, 2.66, 2.67, 2.67, 2.67, 2.67, 2.67, 2.63]}, "r²SCAN+rVV10_interfaces": {"bottom": {"outermost_cations_to_the_electrode's_first_plane_A": 2.3, "that_plane's_buckling_A": 0.06, "outermost_non-metals'_heights_beyond_those_cations_A": {"O": [0.6, 0.6]}, "contacts_from_the_film_to_the_electrode": [{"pair": "O–Si", "per_nm2": 7.6, "shortest_and_mean_A": [1.73, 1.73]}, {"pair": "Hf–Si", "per_nm2": 15.1, "shortest_and_mean_A": [2.81, 2.95]}, {"pair": "Zr–Si", "per_nm2": 15.1, "shortest_and_mean_A": [2.81, 2.92]}], "Bader_charge_of_the_electrode's_nearer_half_e_per_nm2": 1.51, "outermost_non-metals'_mean_Bader_charges_e": {"O": -1.49}, "search": "PET-MAD relaxed 192 structures, and DFT tried 3. In J/m² over the chosen one they had 0.00, 0.24, 0.01 in r²SCAN+rVV10, roughly, and 0.00, 0.15, 0.22 on PET-MAD."}, "top": {"outermost_cations_to_the_electrode's_first_plane_A": 2.98, "that_plane's_buckling_A": 0.23, "outermost_non-metals'_heights_beyond_those_cations_A": {"N": [2.12], "O": [1.24, 1.26]}, "contacts_from_the_film_to_the_electrode": [{"pair": "O–Si", "per_nm2": 7.6, "shortest_and_mean_A": [1.68, 1.69]}, {"pair": "N–Si", "per_nm2": 11.4, "shortest_and_mean_A": [1.81, 1.86]}, {"pair": "Hf–Si", "per_nm2": 3.8, "shortest_and_mean_A": [3.14, 3.14]}, {"pair": "Zr–Si", "per_nm2": 3.8, "shortest_and_mean_A": [3.27, 3.27]}], "Bader_charge_of_the_electrode's_nearer_half_e_per_nm2": 12.19, "outermost_non-metals'_mean_Bader_charges_e": {"N": -2.17, "O": -1.48}, "search": "PET-MAD relaxed 192 structures, and DFT tried 2. In J/m² over the chosen one they had 0.00, 0.36 in r²SCAN+rVV10, roughly, and 0.00, 0.29 on PET-MAD."}}, "r²SCAN+rVV10_structure": {"formula": "O32Zr8Hf8N1Si16Co6", "cell_A": [[0.002, 5.035, 0.0], [-5.245, 0.0, 0.0], [0.466, 2.472, 31.143]], "atoms_x_y_z_A": "Co -2.88 0.00 -6.42; Co -0.25 2.46 -6.41; Si -1.56 3.75 -5.05; Si -4.19 3.75 -5.05; Si -1.57 1.23 -5.00; Si -4.18 1.23 -4.99; Co -0.25 4.98 -3.58; Co -2.87 2.52 -3.58; Si -4.19 3.77 -2.33; Si -1.60 3.78 -2.33; Si -1.54 1.24 -2.27; Si -4.19 1.25 -2.27; O -4.24 3.80 -0.60; O -1.60 3.67 -0.60; Zr -2.85 0.18 -0.01; Hf -0.23 2.28 0.01; O -1.35 1.01 1.24; O -4.00 1.45 1.24; O -0.67 3.36 1.93; O -3.29 4.16 1.97; Zr -2.45 2.43 2.56; Hf -5.06 0.04 2.57; O -1.23 1.01 3.80; O -3.88 1.44 3.81; O -4.58 4.12 4.43; O -1.95 3.34 4.46; Zr -2.79 0.06 5.07; Hf -0.17 2.38 5.08; O -1.37 1.02 6.34; O -4.01 1.44 6.34; O -0.67 3.38 6.93; O -3.29 4.14 6.96; Zr -2.45 2.40 7.59; Hf -5.07 0.06 7.60; O -1.22 1.01 8.87; O -3.86 1.43 8.87; O -4.56 4.10 9.45; O -1.93 3.35 9.48; Zr -2.78 0.05 10.12; Hf -0.16 2.39 10.13; O -1.37 1.02 11.40; O -4.01 1.43 11.40; O -0.67 3.38 11.98; O -3.30 4.13 12.00; Zr -2.45 2.39 12.65; Hf -5.07 0.07 12.65; O -1.21 1.02 13.93; O -3.86 1.42 13.93; O -4.55 4.10 14.50; O -1.93 3.35 14.53; Zr -2.79 0.04 15.18; Hf -0.16 2.40 15.19; O -1.35 1.02 16.44; O -4.00 1.45 16.44; O -0.69 3.43 17.04; O -3.32 4.13 17.09; Zr -2.44 2.36 17.65; Hf -5.06 0.11 17.73; O -3.78 1.43 18.93; O -1.18 1.20 18.95; N -4.80 4.39 19.81; Si -3.96 0.96 20.55; Si -1.36 1.46 20.60; Si -0.97 3.80 20.76; Si -3.54 3.50 20.77; Co -2.40 5.03 21.85; Co -5.04 2.31 21.92; Si -1.09 3.70 23.34; Si -3.73 3.69 23.35; Si -3.71 1.16 23.38; Si -1.12 1.17 23.41"}}, "run_times": ["r²SCAN+rVV10 relaxation of the film's bulk crystal in VASP (12 atoms): 974 s on 32 vCPUs (AMD EPYC).", "r²SCAN+rVV10, PBEsol, LDA, RPBE, TASK band edges of the film's bulk crystal in VASP (12 atoms): 110 s on 32 vCPUs (AMD EPYC).", "HSE06 band edges of the film's bulk crystal in VASP (12 atoms): 2,856 s on 32 vCPUs (AMD EPYC).", "r²SCAN+rVV10 Berry phases and PBEsol optical permittivity of the film's bulk crystal in VASP (12 atoms): 1,084 s on 32 vCPUs (AMD EPYC).", "r²SCAN+rVV10 relaxation of an electrode's bulk crystal in VASP (12 atoms): 708 s on 16 vCPUs (AMD EPYC).", "r²SCAN+rVV10 relaxation and single points of a molecule in VASP (2 atoms): 178 s on 16 vCPUs (AMD EPYC).", "search for an interface's structure with the learned potential PET-MAD, 4 runs (46 to 47 atoms): 174 to 328 s each on 32 vCPUs (AMD EPYC, Intel Xeon).", "first relaxation of a capacitor with the learned potential PET-MAD, 12 runs (58 to 71 atoms): 11 to 22 s each on 8 vCPUs (AMD EPYC, Intel Xeon).", "r²SCAN+rVV10 relaxation of a capacitor in VASP, with steps from PET-MAD, 12 runs (58 to 71 atoms): 584 to 1,621 s each on 32 vCPUs (AMD EPYC, Intel Xeon).", "r²SCAN+rVV10 single point of a capacitor in VASP, with Bader charges by critic2, 3 runs (70 to 71 atoms): 383 to 522 s each on 32 vCPUs (AMD EPYC, Intel Xeon).", "PBEsol, LDA, RPBE single points of a capacitor in VASP, 3 runs (70 to 71 atoms): 392 to 490 s each on 32 vCPUs (AMD EPYC, Intel Xeon).", "PBEsol single point of a capacitor in VASP, 3 runs (70 to 71 atoms): 251 to 368 s each on 32 vCPUs (AMD EPYC).", "r²SCAN+rVV10 single point of a capacitor with spin in VASP, 3 runs (70 to 71 atoms): 945 to 1,250 s each on 32 vCPUs (AMD EPYC, Intel Xeon).", "TASK single point of a capacitor in VASP, 3 runs (70 to 71 atoms): 261 to 643 s each on 32 vCPUs (AMD EPYC, Intel Xeon).", "r²SCAN+rVV10 band edges and Berry phase of a crystal that repeats the film's middle in VASP, 3 runs (12 atoms): 87 to 94 s each on 32 vCPUs (AMD EPYC, Intel Xeon)."]}